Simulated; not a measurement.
{"formula": "ZrI2", "space_group": "P2_1/m", "property": "point defect", "of": {"defect": "interstitial H"}, "method": {"name": "HSE06 supercell at one k-point, with the atoms held where r²SCAN+rVV10 left them after a search in PBEsol, and corrected for its size", "program": "VASP 6.6.1, with our DFT code for the band gap and the permittivities, and pydefect 0.10.1 for the correction"}, "notes": ["Charges from +1 to −1 were calculated, in a supercell of 48 atoms whose images lie 10.2 Å apart. There, at one mean-value k-point, away from Γ, VASP relaxed 16 defect structures with PBEsol, and then, with r²SCAN+rVV10, the best at each charge that the defect held. A relaxation stops, often at its first step in the second functional, once it is predicted to gain under 4 meV more in the first or 8 meV in the second, and that gain is counted. One that runs out of steps may have up to 50 meV left. The size correction (after Kumagai and Oba) uses a static permittivity taken as 5 to 25 by axis. In our DFT code's perturbation theory with r²SCAN a polar vibration is too near zero in frequency to fix the permittivity, and that vibration is taken as real and very soft. That functional gives this crystal a direct gap of only 0.40 eV, so the permittivity is a rough one, from a coarse k-mesh that avoids the points of high symmetry.", "VASP then ran HSE06 on three of the defect's structures and on the perfect cell, with the atoms held. Those are the states that were stable in r²SCAN or might become so, and the hybrid hasn't tested any other charge. The valence-band top is the perfect cell's highest level, moved by r²SCAN's step from its k-point to the true top, and the gap of 0.7 eV is HSE06's by our DFT code. These values leave out spin–orbit coupling, which hardly changes the ground state's gap.", "Only its likeliest places were calculated, so a lower one may have been missed. Only the nearest neighbours are listed, so longer bonds may be left out."], "caution": "The crystal's structure or ground state is in some doubt; see the notes after the results.", "structure": {"cell": {"a": 6.863, "b": 3.75, "c": 15.07, "beta": 95.69}, "sites": [["Zr", "2e", 0.1866, 0.25, 0.497], ["Zr", "2e", 0.6877, 0.25, 0.0034], ["I", "2e", 0.1032, 0.25, 0.1092], ["I", "2e", 0.3877, 0.25, 0.8533], ["I", "2e", 0.5547, 0.25, 0.3908], ["I", "2e", 0.9494, 0.25, 0.6466]], "relaxed_in": "r²SCAN+rVV10", "starting_structure": "a measured one from the Crystallography Open Database"}, "values": {"host_band_gap_eV": 0.65, "stable_charges": [1, 0], "transition_levels": [{"charges": "+1/0", "above_valence_band_eV": 0.3, "below_conduction_band_eV": 0.36}]}, "ground_state": {"method": "r²SCAN+rVV10", "program": "our DFT code", "energy_above_hull_meV_per_atom": 0, "magnetic_order": "none"}, "notes_on_the_results": {"notes": ["As the Fermi level rises through the gap, the defect's charge goes from +1 to 0. (+1/0) lies 0.30 eV above the valence-band top and 0.36 eV below the conduction-band bottom. No negative state was found to be stable in the gap (though the crossing (0/−1) lies only 0.39 eV inside the conduction band).", "Counting from the valence-band top, the study from r²SCAN+rVV10's energies, in the same gap, has (+1/0) at 0.30 eV.", "At a charge of +1, it has 3 Zr at 1.91 to 2.07 Å. At a charge of 0, with one unpaired electron and 95% of the atoms' spin on eight Zr, it has 3 Zr at 1.88 to 2.08 Å.", "The remaining notes are on the crystal's structure and ground state.", "In r²SCAN+rVV10, a gap as narrow as this crystal's is often half the real one, or less."], "on_the_method": {"known_error": "This sort of defect wasn't checked systematically, but donors' levels deeper than 0.1 eV were 0.3 eV from measured ones on average, and anion vacancies' 0.5 eV."}}, "run_times": {"this_property": ["Our DFT code, r²SCAN single point, 2 runs (12 atoms): 16 s (24 k-points) and 30 s (100 k-points) on 4 vCPUs (AMD EPYC).", "Our DFT code, r²SCAN single point with band energies (12 atoms, 60 k-points, bands at 126 k-points): 21 s on 16 vCPUs (AMD EPYC).", "Our DFT code, r²SCAN single point with band energies, 2 runs (12 atoms, 60 k-points): 29 s (bands at 24 k-points) and 29 s (bands at 15 k-points) on 4 vCPUs (AMD EPYC).", "Our DFT code, HSE06 single point with band energies, 3 runs (12 atoms, 40 k-points): from 3.2 min (bands at 9 k-points) to 3.4 min (bands at 8 k-points) on 32 vCPUs (AMD EPYC), summing to 9.8 min.", "Our DFT code, r²SCAN single point with band energies (12 atoms, 70 k-points, bands at 4 k-points): 17 s on 4 vCPUs (AMD EPYC).", "Our DFT code, r²SCAN DFPT permittivity and Born charges with their ground state (12 atoms, 24 k-points): 4.2 min on 16 vCPUs (AMD EPYC).", "Our DFT code, r²SCAN DFPT Γ-point phonons with their ground state (12 atoms, 24 k-points): 13 min on 16 vCPUs (AMD EPYC).", "pydefect, finite-size charge corrections, 18 runs: 2 to 3 s each on 4 vCPUs (Intel Xeon), summing to 39 s.", "Its runs, timed or not, include those on the perfect crystal, and the semilocal search for the defect's structures."]}}